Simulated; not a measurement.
{"formula": "AgBiIn4S8", "space_group": "R3m", "property": "Seebeck coefficient against doping and temperature", "of": {"carriers": "holes"}, "method": {"name": "Boltzmann equation at a constant relaxation time, on r²SCAN's bands with spin–orbit coupling", "program": "The DFT code and BoltzTraP2 26.3.1", "known_error": "In our tests on 18 doped crystals with gaps under 1 eV in r²SCAN, it missed 76 measured coefficients by 24 μV/K in the median, and nine in ten by under 100."}, "notes": ["BoltzTraP2 interpolated the bands from 218 k-points that symmetry leaves distinct, and misses further points near the edges by about 1 meV.", "The undoped values hang on the gap, and the coefficient above all on the assumption that electrons and holes have the same relaxation time. At 300 K they hold only for a perfect crystal, since a real one's defects can outnumber so few carriers.", "Each mass is that of one parabolic band with as many holes and the same conductivity or Seebeck coefficient. Those are of the holes alone, and count the undoped crystal's own among them.", "The values without an axis are for grains of all orientations side by side.", "While one sign of carrier conducts, the coefficient depends on how the relaxation time changes with energy, and not on its length. The second set of values has scattering in proportion to the density of states, which in doped crystals missed measurements by more, nearly always falling short, and sometimes had the wrong sign.", "The highest power factor is sought among the dopings of 10¹⁷ to 10²¹ per cm³ that give the coefficient the carriers' own sign, and leave the Fermi level within 0.5 eV of the gap.", "Doping only moves the Fermi level in the static crystal's bands, which is crude at 10²¹ per cm³. Phonon drag and polarons are left out, and whether the crystal can be so doped or so heated isn't calculated.", "The remaining notes are on the crystal's structure and ground state.", "r²SCAN puts Cu's and Ag's filled d levels too high, so such a compound's gap is typically 0.6 to 1.1 eV too narrow, and can close."], "caution": "Some of these results are doubtful; see the notes after them.", "values": {"net_doping_per_cm3": [1e+18, 1e+19, 1e+20, 1e+21], "seebeck_coefficient_microvolt_per_K": {"300 K": [650, 473, 274, 74], "600 K": [-155, 206, 309, 107], "900 K": [-142, -101, 238, 128]}, "seebeck_coefficient_with_scattering_by_density_of_states_microvolt_per_K": {"300 K": [-102, 454, 275, 80], "600 K": [-274, -338, 104, 102], "900 K": [-186, -208, -255, 81]}, "seebeck_coefficient_by_axis_microvolt_per_K": {"a": {"300 K": [647, 474, 275, 75], "600 K": [-174, 174, 309, 109], "900 K": [-151, -116, 228, 132]}, "c": {"300 K": [654, 472, 274, 73], "600 K": [-125, 247, 308, 105], "900 K": [-128, -78, 250, 123]}}, "conductivity_over_relaxation_time_1e18_per_ohm_m_s": {"300 K": [0.021, 0.21, 2.1, 19], "600 K": [0.34, 0.29, 1.8, 16], "900 K": [1.6, 1.4, 1.7, 13]}, "conductivity_over_relaxation_time_by_axis_1e18_per_ohm_m_s": {"a": {"300 K": [0.017, 0.17, 1.6, 15], "600 K": [0.32, 0.25, 1.5, 13], "900 K": [1.5, 1.2, 1.4, 10]}, "c": {"300 K": [0.03, 0.29, 2.9, 26], "600 K": [0.4, 0.38, 2.5, 22], "900 K": [1.9, 1.6, 2.3, 17]}}, "undoped_seebeck_coefficient_microvolt_per_K": {"300 K": -336, "600 K": -184, "900 K": -146}, "undoped_seebeck_coefficient_with_scattering_by_density_of_states_microvolt_per_K": {"300 K": -518, "600 K": -261, "900 K": -184}, "undoped_seebeck_coefficient_by_axis_microvolt_per_K": {"a": {"300 K": -367, "600 K": -198, "900 K": -154}, "c": {"300 K": -286, "600 K": -160, "900 K": -132}}, "undoped_conductivity_over_relaxation_time_1e18_per_ohm_m_s": {"300 K": 0.0069, "600 K": 0.39, "900 K": 1.7}, "undoped_conductivity_over_relaxation_time_by_axis_1e18_per_ohm_m_s": {"a": {"300 K": 0.0064, "600 K": 0.36, "900 K": 1.5}, "c": {"300 K": 0.0079, "600 K": 0.44, "900 K": 1.9}}, "undoped_carriers_of_each_sign_per_cm3": {"300 K": 4.9e+16, "600 K": 2.8e+18, "900 K": 1.3e+19}, "fermi_level_below_the_valence_band_top_eV": {"300 K": [-0.15, -0.09, -0.02, 0.07], "600 K": [-0.27, -0.21, -0.09, 0.06], "900 K": [-0.34, -0.31, -0.18, 0.03]}, "conductivity_mass_in_electron_masses": {"300 K": [1.4, 1.4, 1.4, 1.5], "600 K": [1.6, 1.6, 1.6, 1.8], "900 K": [1.9, 1.9, 1.9, 2.2]}, "seebeck_mass_in_electron_masses": {"300 K": [4.0, 4.0, 3.8, 2.5], "600 K": [2.7, 2.7, 2.6, 2.0], "900 K": [2.1, 2.1, 2.1, 1.6]}, "highest_power_factor_over_relaxation_time_1e10_W_per_m_K2_s": {"300 K": 19, "600 K": 25, "900 K": 25}, "doping_at_that_power_factor_per_cm3": {"300 K": 3e+20, "600 K": 4e+20, "900 K": 5e+20}, "seebeck_coefficient_at_that_power_factor_microvolt_per_K": {"300 K": 181, "600 K": 188, "900 K": 182}, "gap_of_these_bands_eV": 0.33}, "structure": {"cell": {"a": 7.782, "c": 19.203}, "sites": [["Ag", "3a", 0, 0, 0], ["Bi", "3a", 0, 0, 0.3663], ["In", "3a", 0, 0, 0.7494], ["In", "9b", 0.1595, 0.8405, 0.2069], ["S", "3a", 0, 0, 0.1308], ["S", "3a", 0, 0, 0.6152], ["S", "9b", 0.1611, 0.8389, 0.4648], ["S", "9b", 0.1732, 0.8268, 0.9487]], "relaxed_in": "r²SCAN", "starting_structure": "a calculated one from the Alexandria database"}, "ground_state": {"method": "r²SCAN", "program": "dft", "energy_above_hull_meV_per_atom": 22, "magnetic_order": "none"}, "notes_on_the_results": {"notes": ["The undoped crystal's own electrons and holes change the coefficient by 10 μV/K or more up to 10¹⁸ per cm³ at 300 K, up to 10¹⁹ at 600 K and up to 10²⁰ at 900 K, and the second set's often at heavier doping and lower temperature too. Those values, of which some even have their sign reversed, hang on the gap, and on giving electrons and holes the same relaxation time. r²SCAN usually makes a gap too narrow. HSE06 gives these bands a gap of 0.66 eV.", "The bands have a gap of 0.33 eV, against a gap of 0.36 eV without spin–orbit coupling.", "Within 0.3 eV of their top, the valence bands have maxima at a point near k = (0.22, 0.22, 1.5) (one valley, in one spin–orbit branch), at the zone-boundary point k = (0, 0.5, 1) (one valley, in one spin–orbit branch, 0.01 eV lower) and at a point near k = (0.12, 0.12, 0) (one valley, 0.23 eV lower). Here k is in the reciprocal axes of the conventional cell. Valleys with a barrier of under 15 meV between them count as one. Where the coupling parts the spins, a valley that is named for a point may lie beside it."]}, "run_times": {"this_property": ["r²SCAN+SOC single point with band energies, 3 runs (14 atoms, 4×4×4 k-mesh): from 21 s (bands at 19 k-points) to 56 s (bands at 106 k-points) on 16 vCPUs (AMD EPYC), summing to 2.2 min.", "BoltzTraP2, band interpolation and Boltzmann transport (14 atoms, 22 bands, 218 irreducible k-points): 4 s on 4 vCPUs (AMD EPYC).", "BoltzTraP2, band interpolation and search for valleys (14 atoms, 22 bands, 218 irreducible k-points): 3 s on 4 vCPUs (AMD EPYC).", "Together these used 35 vCPU-minutes."]}}